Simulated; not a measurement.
{"formula": "TaAs2", "space_group": "C2/m", "property": "Bader charges", "method": {"name": "r²SCAN, with Bader's analysis of the density", "program": "our DFT code", "known_error": "In our tests on over 100 crystals, our DFT code's and VASP's mean charges of an element differed by 0.01 e in the median, and by about 0.3 e at most, in perchlorates, where our DFT code's match a calculation with all the electrons."}, "notes": ["Sites are numbered by element in the order of the structure's list, and are given only where an element's atoms differ by 0.05 e or more.", "A Bader charge is not an oxidation state: in a salt it's usually smaller, and in an alloy it also counts how the atoms share the space.", "Our own script averages the atoms' charges, and gives any maximum of the density on a bond between two like atoms of a non-metal or metalloid to those atoms.", "Electrons between the atoms, as in an electride, count as an atom's unless the density has a maximum there.", "The values leave out spin–orbit coupling."], "structure": {"cell": {"a": 9.365, "b": 3.417, "c": 7.799, "beta": 119.77}, "sites": [["Ta", "4i", 0.1574, 0, 0.1962], ["As", "4i", 0.1398, 0, 0.5279], ["As", "4i", 0.4054, 0, 0.1057]], "relaxed_in": "r²SCAN", "starting_structure": "a calculated one from the Materials Project"}, "values": {"mean_charges_e": {"Ta": 1.4, "As": -0.7}, "charges_of_unlike_sites_e": {"As1": -0.52, "As2": -0.88}, "mean_basin_volumes_Å3": {"Ta": 13.8, "As": 20.2}}, "ground_state": {"method": "r²SCAN", "program": "our DFT code", "energy_above_hull_meV_per_atom": 0, "magnetic_order": "none"}, "run_times": {"this_property": ["Our DFT code, r²SCAN single point with Bader charges (6 atoms, 810 k-points): 25 s on 4 vCPUs (AMD EPYC)."]}}